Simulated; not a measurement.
{"formula": "NpSn3", "space_group": "Pm-3m", "property": "optical response and colour of a metal", "method": {"name": "r²SCAN", "program": "dft", "known_error": "In our tests on 21 metals, its reflectance near 633 nm missed the measured one by 4 percentage points in the median, but by 19 to 28 in copper, TiN and AuAl₂, and in an earlier test by 38 in VN."}, "notes": ["The spectrum is that of independent particles, without local fields or spin–orbit coupling. The free electrons' damping isn't calculated, but taken as 0.1 eV. The transitions between bands are smeared by 0.1 eV, and their lifetimes, which would smooth peaks and dips, are left out.", "A reflectance is a flat surface's at normal incidence, and the colour is that of its mirror reflection in daylight. They and ε are means over polarisations. The film is free-standing and has that mean ε, and the sunlight is AM1.5G. The sphere is far smaller than the wavelength, and a value for a range is a mean over photon energy.", "The lowest plasmon is taken as the first energy at which ε₁ rises through zero with an ε₂ under 2, or under 5 if that zero is sharp. The strongest peak of energy loss can lie far higher. Over 8 eV ε₁ often grazes zero, so the plasmon can be many eV wide, and another zero could have counted. Its energy hasn't been tested against measurement.", "The remaining notes are on the crystal's structure and ground state.", "r²SCAN puts grey tin, the reference for Sn, about 0.1 eV per atom too far below white tin, the metal (against the real difference in Mehl et al., arXiv:2010.07168). So a metal's formation energy can be about 0.1 eV too high for each Sn atom, as our fit to measured intermetallics also finds, with a wide scatter. That changes its energy above the hull only where elemental Sn is a competing phase.", "A partly filled 5f shell has several states in r²SCAN, and a calculation can end in one that is up to 0.1 eV per atom above the lowest, with another gap and another ranking of the magnetic orders. In our tests, r²SCAN's volumes for metals with moments on uranium, plutonium or americium ran from 6% too small to 15% too large.", "The ground state's moments on neptunium are the spins alone, without the orbital moments that spin–orbit coupling brings. The real moments on neptunium, and their order, may be quite different, and in many such metals they vanish.", "DFT can miss strong correlation in the 5f bands of neptunium, so the real states at the Fermi level may be quite different.", "r²SCAN can give a metal moments that are too large, or that the real one lacks, and can choose the wrong order."], "caution": "Some of these results are doubtful; see the notes after them.", "structure": {"cell": {"a": 4.682}, "sites": [["Np", "1a", 0, 0, 0], ["Sn", "3c", 0, 0.5, 0.5]], "relaxed_in": "r²SCAN", "starting_structure": "a measured one from the Crystallography Open Database"}, "values": {"lowest_plasmon_eV": 14.11, "interband_onset_eV": null, "reflectance_percent": {"450 nm": 62, "550 nm": 68, "633 nm": 69, "650 nm": 70}, "permittivity_at_633_nm": {"ε1": -14, "ε2": 25}, "interband_ε2": {"0.5 eV": 88, "0.75 eV": 71, "1 eV": 63, "1.25 eV": 44, "1.5 eV": 31, "2 eV": 24, "3 eV": 14, "5 eV": 8.7}, "plasmonic_quality_−ε1/ε2_at_633_nm": 0.57, "colour_CIELAB": {"L*": 86, "a*": -1, "b*": 4, "C*": 4}, "sunlight_absorbed_by_an_opaque_piece_percent": 28, "daylight_through_a_10_nm_film_percent": 17, "width_of_hyperbolic_range_eV": null, "absorption_of_a_small_sphere_in_water_um2_per_um3": {"400 to 700 nm": 13, "700 to 1350 nm": 3.1}, "mean_interband_ε2_from_800_to_2500_nm": 58}, "ground_state": {"method": "r²SCAN", "program": "dft", "energy_above_hull_meV_per_atom": 1, "magnetic_order": "antiferromagnetic"}, "notes_on_the_results": {"notes": ["The free electrons' plasma energy is 5.52 eV (5.6 along a, 5.6 along b and 5.4 along c). With the transitions between bands, the lowest plasmon lies at 14.11 eV, where the mean ε₁ rises through zero and ε₂, with the free electrons' part, is 0.29.", "The mean ε₂ of the transitions between bands is already over 1 at 0.3 eV, the lowest energy that is looked at, so no onset is given. A clear window, in which it stays under 1 just above the plasmon, is looked for only where the plasmon lies under 5 eV.", "The absorption of a small sphere of it in water has no strong, clear peak between 0.5 and 5 eV, but rises to 60 μm² per μm³ by 5 eV. The sphere's plasmon needs ε₁ near −3.5 and a small ε₂.", "These are the figures of the magnetic order that is given, and can change much with that order. The plasma energy and colour can be far off if the moments are false. Correlation, which makes the electrons of a narrow f band heavier, is left out, so the real plasma energies are probably lower. Its magnetic order, with its orbitals, has less symmetry than the structure, and so adds to any difference between polarisations. Domains, or warmth, would average that part out. r²SCAN misplaces the f levels of Np, so the transitions from or to them are unreliable.", "The order of its spins splits polarisations that the structure makes alike, so its contrast between polarisations and any hyperbolic range may owe something to that order, and aren't given as values.", "The remaining notes are on the crystal's structure and ground state.", "In its magnetic order, a distortion strains the crystal by up to 0.7%, which is averaged out in the structure that is given."]}, "run_times": {"this_property": ["r²SCAN single point with independent-particle optics (8 atoms, 432 k-points, 81 empty bands, spin-polarised): 36 min on 4 vCPUs (AMD EPYC)."]}}